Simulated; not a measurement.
{"formula": "SrZnSn(PO4)2", "space_group": "P-1", "property": "band gap under pressure", "method": {"name": "r²SCAN, from cells of slightly less and more volume with the shape and atoms relaxed, at 0 K", "program": "dft", "known_error": "In our tests of r²SCAN on nine mostly stiff crystals without moments, the gap's dE/d ln V was on average 1.0 eV from the measured one and its dE/dP 7 meV per GPa, though a soft crystal's error per GPa can be many times that."}, "notes": ["The slopes leave out spin–orbit coupling, which can change them.", "The remaining notes are on the crystal's structure and ground state.", "The gap in r²SCAN is typically 20 to 30% too narrow, by our tests."], "caution": "Some of these results are doubtful; see the notes after them.", "structure": {"cell": {"a": 5.344, "b": 8.291, "c": 10.247, "alpha": 119.62, "beta": 107.89, "gamma": 86.65}, "sites": [["Sr", "2i", 0.1144, 0.2467, 0.5088], ["Zn", "2i", 0.3986, 0.1935, 0.8894], ["Sn", "2i", -0.0085, 0.7239, 0.8855], ["P", "2i", 0.1808, 0.7267, 0.245], ["P", "2i", 0.451, 0.7588, 0.7365], ["O", "2i", 0.0514, 0.2962, 0.9014], ["O", "2i", 0.1332, 0.5615, 0.2698], ["O", "2i", 0.1703, 0.902, 0.3937], ["O", "2i", 0.3065, 0.2492, 0.317], ["O", "2i", 0.3044, 0.9285, 0.7501], ["O", "2i", 0.244, 0.5912, 0.633], ["O", "2i", 0.4473, 0.7145, 0.2126], ["O", "2i", 0.5942, 0.7774, 0.9041]], "relaxed_in": "r²SCAN", "starting_structure": "a calculated one from the Materials Project"}, "values": {"gap_slope_with_pressure_meV_per_GPa": null, "gap_slope_with_log_volume_eV": null, "least_direct_gap_slope_with_log_volume_eV": null, "hydrostatic_bulk_modulus_GPa": 37.8}, "ground_state": {"method": "r²SCAN", "program": "dft", "energy_above_hull_meV_per_atom": 38, "band_gap_eV": 3.85, "band_gap_with_spin_orbit_eV": 3.84, "magnetic_order": "none"}, "notes_on_the_results": {"notes": ["With 2% less and more volume (steps of 0.02 in ln V), and the shape and atoms relaxed, the pressure changes by +0.84 and −0.67 GPa, which is a bulk modulus of 37.8 GPa. Each 1% of volume changes a by 0.37%, b by 0.21% and c by 0.19%, and the angles too.", "The r²SCAN gap changes by −57 meV when squeezed and by +72 meV when stretched. Those make no single slope. The squeezed side alone gives a dE/d ln V of 2.84 eV and the stretched side 3.58, and neither counts as a result.", "The least direct gap changes by −57 meV when squeezed and by +72 meV when stretched. Those make no single slope. The squeezed side alone gives a dE/d ln V of 2.84 eV and the stretched side 3.58, and neither counts as a result.", "The remaining notes are on the crystal's structure and ground state.", "The crystal's relaxation moved far from the starting structure."]}, "run_times": {"this_property": ["r²SCAN relaxation in a fixed cell, 11 runs (26 atoms, 112 k-points): from 48 s (4 steps) to 1.7 min (8 steps) on 16 vCPUs (Intel Xeon), summing to 14 min.", "r²SCAN single point with band energies, 3 runs (26 atoms, 36 k-points, bands at 78 k-points): 16 to 30 s each on 16 vCPUs (Intel Xeon), summing to 65 s.", "Together these used 4.2 vCPU-hours."]}}